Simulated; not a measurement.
{"formula": "La5MnPb3", "space_group": "Pbcm", "property": "magnetic moments under pressure", "method": {"name": "r²SCAN, from cells of slightly less and more volume with the shape and atoms relaxed, at 0 K", "program": "dft", "known_error": "In our tests of r²SCAN on three strongly magnetic metals, the net moment's fall with pressure was within 12% of the measured one in two of them, but three times too small in YFe₂, and in 29 crystals whose d ln m/d ln V was 1 or more, another meta-GGA found no magnetic order in half, and typically differed by a factor of two in the rest."}, "notes": ["The values leave out spin–orbit coupling.", "The remaining notes are on the crystal's structure and ground state.", "r²SCAN can give a metal moments that are too large, or that the real one lacks, and can choose the wrong order."], "caution": "Some of these results are doubtful; see the notes after them.", "structure": {"cell": {"a": 17.044, "b": 9.822, "c": 6.957}, "sites": [["La", "4c", 0.0836, 0.25, 0], ["La", "4c", 0.4117, 0.25, 0], ["La", "4d", 0.1265, 0.6354, 0.25], ["La", "4d", 0.2414, 0.018, 0.25], ["La", "4d", 0.4045, 0.5872, 0.25], ["Mn", "4c", 0.7146, 0.25, 0], ["Pb", "4d", 0.0509, 0.947, 0.25], ["Pb", "4d", 0.2495, 0.3758, 0.25], ["Pb", "4d", 0.4256, 0.9212, 0.25]], "relaxed_in": "r²SCAN", "starting_structure": "a calculated one from the Materials Project"}, "values": {"log_moment_slope_with_log_volume": 0.25, "hydrostatic_bulk_modulus_GPa": 47.6}, "ground_state": {"method": "r²SCAN", "program": "dft", "energy_above_hull_meV_per_atom": 89, "magnetic_order": "ferromagnetic"}, "notes_on_the_results": {"notes": ["With 2% less and more volume (steps of 0.02 in ln V), and the shape and atoms relaxed, in the same magnetic order, the pressure changes by +0.99 and −0.91 GPa, which is a bulk modulus of 47.6 GPa. Each 1% of volume changes a by 0.24%, b by 0.28% and c by 0.48%.", "The integral of the spin density's size, which is 0.84 μB per atom, changes by −0.50% when squeezed and by +0.48% when stretched, so d ln m/d ln V is 0.25. The net moment changes by −0.002 and +0.003 μB per formula unit.", "Its elastic constants didn't settle whether the structure is mechanically stable, and these results are for it with its symmetry kept.", "The remaining notes are on the crystal's structure and ground state.", "The crystal's relaxation began in space group P6_3/mcm with 18 atoms in the primitive cell, and didn't keep that symmetry."]}, "run_times": {"this_property": ["r²SCAN relaxation in a fixed cell, 8 runs (72 atoms, 40 k-points, spin-polarised): from 13 min to 34 min (both of those: 3 steps) on 16 vCPUs (Intel Xeon), summing to 2.7 h."]}}